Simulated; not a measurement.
{"formula": "As2Te3", "space_group": "C2/m", "property": "a dopant's or impurity's charge states, levels and formation energy", "of": {"defect": "Pd on As's site", "site": ["As", "4i", 0.2951, 0, 0.8586]}, "series": ["Guests on As's site in As2Te3 (C2/m)", "Pd on As's site in different crystals"], "results": {"r²SCAN+rVV10": {"method": {"name": "r²SCAN+rVV10 supercell at one k-point, searched from several starting structures in PBEsol, corrected for its size, and set against HSE06's band edges, with the energies of the states that are stable or nearly so from a larger supercell of 100 atoms at four k-points", "program": "VASP 6.6.1 for the supercells and the alignment of the band edges, and our DFT code for the host's permittivities, gap in HSE06 and competing phases, with our own scripts for the search, the relaxations and the size correction", "known_error": "As it's run here, against 33 measured levels of 4d and 5d metals on a site (21 in Si or Ge), this method was 0.18 eV off on average, or 14% of the gap (35% at worst), and mostly too high, where guessing mid-gap is 26% off. Any that it didn't find in the gap (5) count as at its edge. That passed our mark. For impurities of all sorts it missed our pass mark in Ge, since it lacked over a fifth of the levels and it often mistook the change from one guest to another: 29 levels were 24% of the gap off on average, and mostly too high. The tests of the method as it's run here weren't blind: the calculation, and our rules for which values count, were refined after results on those cases had been seen, though nothing was fitted to them. Formation energies were checked only for 8 interstitial 3d metals in Si, and were 0.43 eV (16%) from measured ones on average, and mostly too low.", "formation_energies": "They are VASP's, all raised by 0.02 eV, which is our DFT code's difference from it on single points at a charge of +1, each with its own elements. That is because VASP's PAW files here are lighter."}, "values": {"host_band_gap_in_HSE06_eV": 0.76, "stable_charges": [1, 0], "further_charges_may_be_stable": true, "transition_levels": [{"charges": "+1/0", "above_valence_band_eV": 0.52, "below_conduction_band_eV": 0.24}], "formation_energy_with_fermi_level_at_valence_band_top_eV": {"+1": 0.13, "0": 0.65, "-3": 3.32}, "formation_energy_with_fermi_level_in_mid_gap_eV": 0.51, "growth_for_these_energies": {"favours_the_defect": "most", "chemical_potentials_from_elements_at_0_K_eV": {"Pd": -1.05, "As": -0.02}, "in_equilibrium_with": ["elemental Te", "solid PdAs₂ from the Materials Project"]}, "unpaired_electrons": {"+1": 0, "0": 1}}, "bader_charges": {"method": "Bader's partition of r²SCAN+rVV10's density in our DFT code, on VASP's structures and spins, in units of e. They are usually much smaller than formal charges.", "by_the_cell's_charge": {"+1": {"guest": -0.09, "atom_that_it_replaces": 0.23, "nearest_neighbours": [{"element": "Te", "count": 6, "mean_charge": -0.03, "in_the_perfect_crystal": -0.12}]}, "0": {"guest": -0.08, "atom_that_it_replaces": 0.23, "nearest_neighbours": [{"element": "Te", "count": 6, "mean_charge": -0.07, "in_the_perfect_crystal": -0.12}]}}}, "second_code": {"method": "Our DFT code repeated the stable states in r²SCAN+rVV10 as single points on VASP's structures and spins, with its own PAW files and its own energies of the elements. It then searched each for a lower electronic state, with the spin free and the atoms held. The structures, the band edges, any change in a larger supercell and any hydrogen-like estimate are taken from the first calculation, so those aren't checked.", "levels_above_valence_band": {"(+1/0)": {"VASP_eV": 0.52, "dft_eV": 0.52, "difference_as_percent_of_the_gap": -0.7}}, "formation_energy_from_the_elements_in_mid_gap": {"VASP_eV": -0.54, "dft_eV": -0.52, "difference_as_percent": 3.9}, "search_by_charge": {"+1": "It found no state more than 0.05 eV lower.", "0": "It found no state more than 0.05 eV lower."}}, "g0w0": {"method": "Our DFT code ran G₀W₀ from r²SCAN, without spin–orbit coupling, on the host's own cell, with a k-mesh of 4×4×2, and on the defect's closed shells, with the supercell's 50 sites and one k-point. A closed shell's quasiparticle gives the level with the atoms held, and our own code corrects that for the cell's size, taking its charge as a point. VASP's energy of the relaxation that follows is added where an electron leaves, and subtracted where one arrives. A level that takes several electrons at once is the mean of its steps. These levels weren't converged in the cell's size or checked against measurements, and a d or f level can depend strongly on the functional from which G₀W₀ starts.", "host's_gap_eV": 0.74, "levels": {"(+1/0)": {"r²SCAN+rVV10's_level_as_percent_of_HSE06's_gap": 68, "G₀W₀'s_level_above_its_valence_band_eV": 0.48, "as_percent_of_its_gap": 65, "steps": [{"from_charge": 1, "to_charge": 0, "G₀W₀'s_level_with_the_atoms_held_eV": 0.56, "r²SCAN+rVV10's_relaxation_energy_eV": 0.14, "change_in_a_larger_supercell_eV": 0.05}]}}}}, "HSE06": {"method": {"name": "HSE06 supercell at one k-point, with the atoms relaxed from where r²SCAN+rVV10 left them after a search in PBEsol, and corrected for its size, with r²SCAN+rVV10's changes of energy in a larger supercell of 100 atoms at four k-points", "program": "Our DFT code, after the semilocal runs in VASP 6.6.1, with our own scripts for the search, the relaxations and the size correction", "known_error": "As it's run here, against 33 measured levels of 4d and 5d metals on a site (21 in Si or Ge), this method was 0.12 eV off on average, or 10% of the gap (32% at worst), and mostly too high, where guessing mid-gap is 26% off. Any that it didn't find in the gap (6) count as at its edge. That passed our mark. For impurities of all sorts it missed our pass mark in Ge, since it lacked over a fifth of the levels and it often mistook the change from one guest to another: 30 levels were 24% of the gap off on average, and mostly too high. The tests of the method as it's run here weren't blind: the calculation, and our rules for which values count, were refined after results on those cases had been seen, though nothing was fitted to them."}, "values": {"stable_charges": null, "transition_levels": null}}, "DD-RSH-CAM": {"method": {"name": "DD-RSH-CAM supercell at one k-point, with the atoms relaxed from where r²SCAN+rVV10 left them after a search in PBEsol, and corrected for its size, with r²SCAN+rVV10's changes of energy in a larger supercell of 100 atoms at four k-points", "program": "Our DFT code, after the semilocal runs in VASP 6.6.1, with our own scripts for the search, the relaxations and the size correction", "known_error": "As it's run here, against 31 measured levels of 4d and 5d metals on a site (21 in Si or Ge), this method was 0.17 eV off on average, or 13% of the gap (32% at worst), and mostly too high, where guessing mid-gap is 25% off. Any that it didn't find in the gap (6) count as at its edge. That passed our mark. It gave no value for 2 more. For impurities of all sorts it missed our pass mark in Ge, since it lacked over a fifth of the levels and it often mistook the change from one guest to another: 30 levels were 23% of the gap off on average, and mostly too high. The tests of the method as it's run here weren't blind: the calculation, and our rules for which values count, were refined after results on those cases had been seen, though nothing was fitted to them."}, "values": {"host_band_gap_eV": 0.6, "stable_charges": null, "transition_levels": null}}}, "formation_energy_from_the_elements_in_mid_gap": {"about": "The guest comes from its element at 0 K, and any atom that it replaces returns to its own, so no compound limits their chemical potentials. The Fermi level is in the middle of HSE06's gap, and each method has its own lowest charge there. The elements have r²SCAN's structures and magnetic orders in each method, but for weak moments and moves worth under 0.05 eV, and any change that r²SCAN found in a larger supercell is added in each. Unless it's noted otherwise, the r²SCAN and rev-vdW-DF2 values are VASP's, shifted by our DFT code's difference from it on single points in r²SCAN. The HSE06 value comes from the same code and supercells as its levels, with no dispersion forces. The rev-vdW-DF2 value comes from single points in VASP on r²SCAN's structures and spins, at each charge within 0.5 eV of the lowest in r²SCAN. HSE06's and rev-vdW-DF2's formation energies haven't been checked against measurements.", "r²SCAN+rVV10": {"program": "VASP, shifted towards our DFT code", "charge": 1, "energy_eV": -0.52}, "HSE06": {"no_value": "It isn't settled in this method."}, "rev-vdW-DF2": {"program": "VASP, shifted towards our DFT code", "charge": 1, "energy_eV": -0.51}, "agreement": {"on_the_sign": "they agree", "spread_eV": 0.01, "spread_as_percent_of_the_mean_size": 2}}, "explaining_quantities": {"about": "These are for the first supercell, and the charges that came out stable, except those whose energy is only an estimate. Each functional relaxes from the last one's structure, and stops once it's predicted to gain under 8 meV more (16 in r²SCAN, after its first step), so distances may be a few hundredths of an Å off its own minimum, or still the last one's. One k-point can split bonds that should be equal, by as much as 6% for a soft centre in a narrow gap, and so a splitting of that size doesn't show a real distortion. A guest's move off its site may be false too. Orbitals are Kohn–Sham ones at the supercell's one k-point, which misses the band edges, and count from that functional's own valence-band top with no correction for the cell's charge, so they aren't transition levels. The nearest atoms needn't all be bonded.", "host_band_edges_on_r²SCAN+rVV10's_structure_with_the_mean_potentials_aligned": {"r²SCAN+rVV10": {"valence_band_top_eV": 0.0, "conduction_band_bottom_eV": 0.52}, "HSE06": {"valence_band_top_eV": -0.15, "conduction_band_bottom_eV": 0.61}}, "host_static_permittivity_in_r²SCAN_principal_values": [21.2, 119.8, 139.8], "r²SCAN+rVV10": {"moments_and_shares": "within VASP's atomic spheres", "nearest_atoms_of_the_replaced_atom_Å": {"Te": [2.73, 2.83, 2.83, 2.92, 2.92, 3.0]}, "by_charge": {"+1": {"nearest_atoms_Å": {"Te": [2.67, 2.74, 2.74, 2.86, 2.94]}, "guest_off_its_site_Å": 0.15, "largest_move_of_a_host_atom_Å": 0.55, "the_cell's_moment_μB": 0, "highest_filled_orbital": {"eV": -0.15, "percent_on_the_guest": 2}, "lowest_empty_orbital": {"eV": 0.43, "percent_on_the_guest": 26}}, "0": {"nearest_atoms_Å": {"Te": [2.66, 2.73, 2.73, 2.91, 3.04]}, "guest_off_its_site_Å": 0.13, "largest_move_of_a_host_atom_Å": 0.54, "the_cell's_moment_μB": 1, "moment_on_the_guest_μB": 0.23, "highest_filled_orbital": {"eV": 0.23, "percent_on_the_guest": 26}, "lowest_empty_orbital": {"eV": 0.52, "percent_on_the_guest": 29}}}}, "DD-RSH-CAM": {"moments_and_shares": "Hirshfeld's and Voronoi's, in our DFT code", "nearest_atoms_of_the_replaced_atom_Å": {"Te": [2.72, 2.82, 2.82, 2.93, 2.93, 2.99]}, "by_charge": {"+1": {"is_settled": false, "nearest_atoms_Å": {"Te": [2.69, 2.69, 3.05, 3.11]}, "guest_off_its_site_Å": 0.16, "largest_move_of_a_host_atom_Å": 0.68, "the_cell's_moment_μB": 0, "highest_filled_orbital": {"eV": -0.16, "percent_on_the_guest": 1}, "lowest_empty_orbital": {"eV": 0.81, "percent_on_the_guest": 7}}, "-1": {"is_settled": false, "nearest_atoms_Å": {"Te": [2.65, 2.68, 2.69, 3.02, 3.18]}, "guest_off_its_site_Å": 0.1, "largest_move_of_a_host_atom_Å": 0.49, "the_cell's_moment_μB": 0, "highest_filled_orbital": {"eV": 0.17, "percent_on_the_guest": 12}, "lowest_empty_orbital": {"eV": 0.87, "percent_on_the_guest": 2}}}}}, "structure": {"host": {"relaxed_in": "r²SCAN+rVV10", "relaxed_by": "our DFT code", "cell": {"a": 14.613, "b": 4.022, "c": 9.989, "beta": 94.73}, "sites": [["As", "4i", 0.1175, 0, 0.4386], ["As", "4i", 0.2951, 0, 0.8586], ["Te", "4i", 0.1283, 0, 0.9679], ["Te", "4i", 0.2785, 0, 0.3361], ["Te", "4i", 0.4653, 0, 0.7121]], "starting_structure": "a measured one from the Crystallography Open Database"}, "defect_in_r²SCAN+rVV10": {"supercell_vectors_Å": [[-0.856, 0.0, 9.952], [7.307, -10.054, 0.024], [7.307, 10.054, 0.024]], "the_16_nearest_atoms_from_the_guest_by_charge_Å": {"+1": [["Te", 2.26, -0.04, -1.37], ["Te", -2.36, 0.02, 1.25], ["Te", -0.83, 1.95, -1.73], ["Te", 0.91, -1.9, 1.75], ["Te", 1.03, 1.93, 1.85], ["Te", -0.99, -2.02, -1.89], ["As", -1.54, -1.97, 2.97], ["As", 1.58, 2.11, -2.85], ["As", -1.51, 2.08, 2.96], ["As", 1.44, -2.18, -3.02], ["As", 0.1, 4.13, 0.16], ["As", -0.03, -4.14, 0.14], ["As", -2.34, 0.08, -4.17], ["Te", -2.43, 4.06, 1.17], ["Te", -2.54, -4.04, 1.2], ["Te", 2.64, -3.97, -1.35]], "0": [["Te", 2.25, 0.06, -1.37], ["Te", -2.36, 0.02, 1.22], ["Te", -0.83, -1.92, -1.75], ["Te", 0.9, 1.94, 1.7], ["Te", 1.04, -1.98, 1.86], ["Te", -1.01, 2.09, -1.97], ["As", 1.59, -2.06, -2.85], ["As", -1.55, 2.0, 2.92], ["As", -1.47, -2.04, 2.95], ["As", 1.4, 2.2, -3.06], ["As", 0.11, -4.06, 0.15], ["As", -0.02, 4.14, 0.09], ["As", -2.3, 0.0, -4.17], ["Te", -2.44, -4.0, 1.13], ["Te", -2.52, 4.06, 1.19], ["Te", -0.68, 0.01, 4.88]]}}}, "notes": {"on all the methods": ["Charges from +1 to −3 were calculated, in a supercell of 50 atoms whose images lie 10.0 Å apart. There, at one mean-value k-point, away from Γ, VASP relaxed 115 defect structures with PBEsol, and then, with r²SCAN+rVV10, the best at each charge that the defect held. A relaxation stops, often at its first step in the second functional, once it is predicted to gain under 4 meV more in the first or 8 meV in the second (16 after its first step), and that gain is counted. One that runs out of steps may have up to 50 meV left. The size correction (after Kumagai and Oba) uses a static permittivity of 21 to 140 by axis. Of the structures in PBEsol, 44 began from random distortions on the reported site, at charges of +1, 0, −1, −2 and −3, and nine of these came to no usable end. Where PBEsol left other forms near the best there, the lowest few were relaxed in r²SCAN+rVV10 too. Last, three in PBEsol began from the best structure of a nearby charge. That stage, with its finds carried to nearby charges, lowered the first supercell's own state by 0.06 eV at +1. Since the first supercell's size can decide between close structures, nine more of them, at charges of +1, 0, −2 and −3, were relaxed in r²SCAN+rVV10 in a larger one too. So were two that came of relaxing a winner's structure at a nearby charge in the first supercell, at charges of 0 and −1. For the charge +1 such a structure lies 0.24 eV (31% of HSE06's gap) below the earlier choice there, and 0.04 eV above it in the first supercell. It takes that one's place in both cells. A structure that was replaced didn't go on to the hybrids, in which it could be the lower. Each of two sites of As had its own search through the charges. The numbers here are for the site As2, on which the defect costs least in r²SCAN+rVV10, to within 0.05 eV, at a charge of 0.", "An element's sites are numbered in the order in which the structure lists them.", "Every value leaves out spin–orbit coupling, which in r²SCAN+rVV10 narrows the host's gap by 0.14 eV (26%).", "The host was relaxed with its symmetry kept. On a coarser k-mesh that both codes took, VASP's gap with the supercell's PAW files differs from our DFT code's in HSE06 by −0.042 eV (−5.5%), and in DD-RSH-CAM by −0.019 eV (−3.1%). The conduction-band bottom is set by our DFT code's gap, so depths below it from VASP's cells would change by as much against VASP's own.", "DD-RSH-CAM's share of exact exchange comes from the electronic permittivity in r²SCAN, and wasn't made self-consistent. Fitted to the screening in the random-phase approximation on r²SCAN's bands, its inverse range is 1.20 Å⁻¹.", "The search can still miss a lower structure. In 91 settled defects of a random sample, twelve further random starting structures at each charge that they held lowered the least energy at some Fermi level by over 0.1 eV in 11, in r²SCAN's first supercell. The median of those falls was 0.4 eV (17% of the gap), and the largest 1.9 eV. Counting unstable charges too, 27 of 424 states fell by over 0.1 eV. This record's values include no such further random structures.", "At a charge of +1, the stage with random starts replaced the search's earlier state, for a gain of under 0.5 eV. That earlier state may not have gone on to any larger supercell or hybrid, where it could be the lower. ", "To scale any error here, 0.1 eV is 13% of this crystal's gap in HSE06. The tests and other runs of ours that the methods' notes cite mostly used earlier builds of the programs."], "on r²SCAN+rVV10": ["Aligned by the mean electrostatic potential, HSE06's valence-band top lies 0.15 eV below r²SCAN+rVV10's, and its conduction-band bottom 0.09 eV above r²SCAN+rVV10's, whose gap is 0.52 eV with the supercell's settings. Unless it is said below, a deep level stays put while those edges move, so its depth changes by that edge's shift.", "With r²SCAN+rVV10, VASP also relaxed the states that are stable or nearly so in a larger supercell, of 100 atoms whose images lie 14.6 Å apart, and corrected them likewise. That changed their energies by +0.19 eV at +1, +0.24 eV at 0, +0.32 eV at −1, +0.32 eV at −2 and +0.56 eV at −3. In that cell they and the perfect crystal were last relaxed with four k-points in place of one, which by itself changed their energies by up to 0.12 eV, except that a state with a trapped or a widely spread carrier kept one, and takes that change from a state without it. The results include those changes, while the structures and the relaxation that follows a capture are the first cell's. Any other charge takes the change of the nearest one that was repeated, or of that one's earlier structure where the larger cell chose another. Counting from the valence-band top, and with the structures that the larger cell chose, the first cell alone gave (+1/0) at 0.47 eV. A still larger cell might move the formation energy by up to as much again, either way.", "No negative state was found to be stable in the gap (though the crossing (0/−1) lies only 0.05 eV inside the conduction band).", "At a charge of −3 it or the atoms near it can rearrange, but the best such structure that was found misses being stable by 0.39 eV where it comes nearest: it has 1 As at 2.43 Å and 4 Te at 2.62 to 2.81 Å, where As had 6 Te at 2.75 to 2.99 Å (of which 2 Te are now 3.68 to 3.93 Å away), and lies 1.2 Å off the site, and 2 Te atoms have moved 0.6 to 0.7 Å off their sites.", "At a charge of 0 the defect can capture a hole from the valence-band top, which frees 0.52 eV. The atoms then move, by 4.6 amu^½ Å in mass-weighted distance, and give 0.14 eV to phonons, so the emission peaks at 0.38 eV. Of that relaxation, 0.03 eV is the correction for the cell's size, mostly for the ions' polarisation beyond it. The motion and its forces are only those within the cell. By the forces that set off that motion, the phonons' mean energy is 13 meV, and so the Huang–Rhys factor is 11. That makes the band 0.10 eV wide at half its height in the cold, and 0.20 eV at 300 K. The two states' parabolas cross 0.26 eV up, which is the classical barrier to capture without light. Any error in HSE06's gap passes into these energies. Stiff modes rule the phonons' mean energy, so the Huang–Rhys factor is a lower bound. This isn't the light of a transition within Pd's own d or f shells, which wasn't calculated. In our tests of an earlier version of this method in GaN, emission peaks were 0.15 to 0.9 eV too low, or 4 to 26% of its gap.", "At a charge of −3 at least one starting structure didn't settle, or moved atoms too far out for this cell, and is left out. Where Pd has a partly filled d or f shell, its levels are less sure, since r²SCAN misplaces such a shell. At a charge of −1 the search's last stage found a form 0.3 eV lower in PBEsol. It isn't counted, since it moved atoms too far out for this cell, may have distorted the crystal as a whole, or didn't settle in r²SCAN+rVV10, so such a state isn't ruled out, and the energy and levels at that charge may be off by as much.", "The levels on the other site are only for information, and are from r²SCAN+rVV10's energies in the first supercell, counted from HSE06's valence-band top. On As1 it costs 0.60 eV more in mid-gap, and has (+1/−1) at 0.36 eV.", "At a charge of −1 a lower form was found that couldn't be counted, and it may be stable.", "These numbers aren't settled, and are only for information. With the Fermi level at the valence-band top, the formation energy came out at 1.46 eV at a charge of −1 and 2.35 eV at −2.", "The chemical potentials rest on energies at 0 K in r²SCAN+rVV10, by our DFT code, of the elements, the host and any competing phases, each relaxed within its symmetry and searched for lower magnetic states in small cells. Those phases were picked from lists of known and predicted crystals by earlier calculations and learned potentials' estimates, so one may have been missed. Unmeasured cells that seem to be only the host with a little of the guest weren't counted.", "Only the nearest neighbours are listed, so longer bonds may be left out."], "on HSE06": ["Our DFT code then relaxed the perfect cell and six of the defect's structures in HSE06, on the same lattice but without dispersion forces. The perfect cell's atoms moved by up to 0.03 Å, which gained 0.08 eV, and the defect's structures were given the same moves beforehand. The valence-band top and the gap of 0.73 eV are HSE06's by our DFT code for the crystal's own cell, whose atoms were relaxed likewise, but on a k-mesh and with its symmetry kept. That narrowed the gap by 0.03 eV.", "At each structure's end our DFT code searched for a lower electronic state, with the net spin free. The atoms were held in that search, so it can miss a state that is lower only once they have moved. For the states that count it found none more than 0.03 eV lower.", "With r²SCAN+rVV10, VASP also relaxed the states that are stable or nearly so in a larger supercell, of 100 atoms whose images lie 14.6 Å apart, and corrected them likewise. That changed their energies by +0.19 eV at +1, +0.24 eV at 0, +0.32 eV at −1, +0.32 eV at −2 and +0.56 eV at −3. In that cell they and the perfect crystal were last relaxed with four k-points in place of one, which by itself changed their energies by up to 0.12 eV, except that a state with a trapped or a widely spread carrier kept one, and takes that change from a state without it. HSE06 wasn't run in that cell, and its energies at those charges are given the same changes. Any other charge takes the change of the nearest one that was repeated, or of that one's earlier structure where the larger cell chose another.", "Its levels in HSE06 aren't settled, since not every run finished soundly.", "Counting from the valence-band top, the study from r²SCAN+rVV10's energies, in HSE06's gap of 0.76 eV on r²SCAN's structure, has (+1/0) at 0.52 eV.", "These further numbers aren't settled. A state at a charge of +1 isn't counted, since in the hybrid even the atoms far from the defect moved a long way. If it is counted, then by HSE06's own states, at +1, 0, −1, −2 and −3, (+1/−1) lies 0.10 eV below the conduction-band bottom."], "on DD-RSH-CAM": ["Our DFT code then relaxed the perfect cell and six of the defect's structures in DD-RSH-CAM, on the same lattice but without dispersion forces. The perfect cell's atoms moved by up to 0.02 Å, which gained 0.01 eV, and the defect's structures were given the same moves beforehand. The valence-band top and the gap of 0.60 eV are DD-RSH-CAM's by our DFT code for the crystal's own cell, whose atoms were relaxed likewise, but on a k-mesh and with its symmetry kept. That hardly changed the gap. DD-RSH-CAM's share of exact exchange falls from 100% at short range to 3% at long range, which is the inverse of the crystal's electronic permittivity, and is half way between at 0.4 Å.", "A charge of −1 isn't counted, since its last carriers may belong to the host, and stay near the defect only in so small a cell. But it may be a real state of the defect.", "At each structure's end our DFT code searched for a lower electronic state, with the net spin free. The atoms were held in that search, so it can miss a state that is lower only once they have moved. For the states that count it found none more than 0.03 eV lower.", "With r²SCAN+rVV10, VASP also relaxed the states that are stable or nearly so in a larger supercell, of 100 atoms whose images lie 14.6 Å apart, and corrected them likewise. That changed their energies by +0.19 eV at +1, +0.24 eV at 0, +0.32 eV at −1, +0.32 eV at −2 and +0.56 eV at −3. In that cell they and the perfect crystal were last relaxed with four k-points in place of one, which by itself changed their energies by up to 0.12 eV, except that a state with a trapped or a widely spread carrier kept one, and takes that change from a state without it. DD-RSH-CAM wasn't run in that cell, and its energies at those charges are given the same changes. Any other charge takes the change of the nearest one that was repeated, or of that one's earlier structure where the larger cell chose another.", "As the Fermi level rises through the gap, the defect's charge seems to go from +1 to −1. (+1/−1) isn't settled, and came out 0.49 eV above the valence-band top and 0.12 eV below the conduction-band bottom. It takes more than one electron at once, but there the charge 0 lies 0.02 eV higher, so near that a negative U isn't shown.", "Counting from the valence-band top, the study from r²SCAN+rVV10's energies, in HSE06's gap of 0.8 eV, has (+1/0) at 0.52 eV. That puts (+1/0) 0.24 eV below HSE06's conduction-band bottom.", "The defect's own relaxation in DD-RSH-CAM gained 0.18 eV at +1, 0.04 eV at 0, 0.05 eV at −1, 0.11 eV at −2 and 0.03 eV at −3.", "At a charge of −3 at least one starting structure didn't settle, or moved atoms too far out for this cell, and is left out. Where Pd has a partly filled d or f shell, its levels are less sure, since its starting structures and spins come from semilocal functionals, and a hybrid too can misplace such a shell. At a charge of −1 the search's last stage found a form 0.3 eV lower in PBEsol. It isn't counted, since it moved atoms too far out for this cell, may have distorted the crystal as a whole, or didn't settle in r²SCAN+rVV10, so such a state isn't ruled out, and the energy and levels at that charge may be off by as much.", "The levels on the other site are only for information, and are from r²SCAN+rVV10's energies in the first supercell, counted from HSE06's valence-band top. On As1 it costs 0.60 eV more in mid-gap, and has (+1/−1) at 0.36 eV.", "Only the nearest neighbours are listed, so longer bonds may be left out."]}, "run_times": ["HSE06 single point, with a search for lower states, in our DFT code (50 atoms): 330 s on 8 vCPUs (AMD EPYC).", "HSE06 relaxation, with a search for lower states, in our DFT code, 7 runs (50 atoms): 278 to 4,112 s each on 8 vCPUs (AMD EPYC, Intel Xeon).", "HSE06 band edges of the host in our DFT code, 2 runs (10 atoms): 65 to 84 s each on 16 vCPUs (Intel Xeon).", "HSE06 relaxation of the host's own cell in our DFT code (10 atoms): 131 s on 8 vCPUs (Intel Xeon).", "DD-RSH-CAM single point, with a search for lower states, in our DFT code (50 atoms): 473 s on 8 vCPUs (Intel Xeon).", "DD-RSH-CAM relaxation, with a search for lower states, in our DFT code, 8 runs (50 atoms): 729 to 2,723 s each on 8 vCPUs (AMD EPYC, Intel Xeon).", "DD-RSH-CAM band edges of the host in our DFT code, 2 runs (10 atoms): 95 to 161 s each on 16 vCPUs (Intel Xeon).", "DD-RSH-CAM relaxation of the host's own cell in our DFT code (10 atoms): 118 s on 8 vCPUs (Intel Xeon).", "r²SCAN+rVV10 single point, with a search for lower states, in our DFT code, 3 runs (50 atoms): 56 to 233 s each on 8 vCPUs (AMD EPYC, Intel Xeon).", "r²SCAN+rVV10 single point of a reference in our DFT code, 2 runs (1 to 2 atoms): 4 to 8 s each on 8 vCPUs (Intel Xeon).", "G₀W₀ of the host in our DFT code (10 atoms): 92 s on 16 vCPUs (Intel Xeon).", "G₀W₀ of a doped supercell in our DFT code (50 atoms): 263 s on 16 vCPUs (Intel Xeon)."]}